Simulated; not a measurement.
{"formula": "ZnSc2Se4", "space_group": "Fd-3m", "property": "elastic stiffness", "method": {"name": "r²SCAN, from the stresses under strains of about 1% with the atoms relaxed, at 0 K", "program": "dft", "known_error": "In our tests of r²SCAN on semiconductors and insulators without moments, the bulk modulus was typically 6% from the measured one (167 crystals), and the shear modulus 4%, mostly too high (57)."}, "notes": ["The constants are the independent ones, in Voigt's notation.", "The first three moduli are a polycrystal's, as Hill's means of Reuss's and Voigt's bounds, and they give the sound speeds and the Debye temperature. The hydrostatic bulk modulus is a single crystal's, in the limit of zero pressure. The minimum conductivity is Cahill's estimate of what vibrations alone would carry in the same solid fully disordered, at high temperature, and isn't the crystal's.", "An elastically stable crystal can still have unstable vibrations."], "values": {"bulk_modulus_GPa": 68.5, "shear_modulus_GPa": 29.8, "young_modulus_GPa": 78.2, "poisson_ratio": 0.31, "elastically_stable": true, "elastic_constants_GPa": {"C11": 97.7, "C12": 54.0, "C44": 36.7}, "density_g_per_cm3": 4.7, "hydrostatic_bulk_modulus_GPa": 68.5, "bulk_modulus_bounds_GPa": [68.5, 68.5], "shear_modulus_bounds_GPa": [28.9, 30.8], "universal_anisotropy_index": 0.32, "bulk_over_shear_modulus": 2.3, "young_moduli_along_x_y_z_GPa": [59.3, 59.3, 59.3], "linear_compressibilities_along_x_y_z_per_TPa": [4.86, 4.86, 4.86], "longitudinal_sound_speed_km_per_s": 4.8, "transverse_sound_speed_km_per_s": 2.52, "mean_sound_speed_km_per_s": 2.82, "debye_temperature_K": 292, "minimum_lattice_thermal_conductivity_W_per_m_K": 0.66}, "structure": {"origin_choice": 2, "cell": {"a": 10.999}, "sites": [["Zn", "8a", 0.125, 0.125, 0.125], ["Sc", "16d", 0.5, 0.5, 0.5], ["Se", "32e", 0.2545, 0.2545, 0.2545]], "relaxed_in": "r²SCAN", "starting_structure": "a calculated one from the Materials Project"}, "ground_state": {"method": "r²SCAN", "program": "dft", "energy_above_hull_meV_per_atom": 14, "magnetic_order": "none"}, "notes_on_the_results": {"notes": ["The remaining notes are on the crystal's structure and ground state.", "At its size, the gap in r²SCAN is typically 20 to 40% too narrow, by our tests, and can be under half the real one."]}, "run_times": {"this_property": ["r²SCAN relaxation in a fixed cell for the elastic constants, 3 runs (14 atoms, 6×6×6 k-mesh): from 10 s (1 step) to 32 s (3 steps) on 16 vCPUs (AMD EPYC), summing to 67 s."]}}